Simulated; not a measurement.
{"formula": "CaIn2CrF6", "space_group": "Pmmn", "property": "Bader charges", "method": {"name": "r²SCAN+U (U = 1 eV on Cr), with Bader's analysis of the density", "program": "our DFT code", "known_error": "In our tests on over 100 crystals, our DFT code's and VASP's mean charges of an element differed by 0.01 e in the median, and by about 0.3 e at most, in perchlorates, where our DFT code's match a calculation with all the electrons."}, "notes": ["A Bader charge is not an oxidation state: in a salt it's usually smaller, and in an alloy it also counts how the atoms share the space.", "Our own script averages the atoms' charges, and gives any maximum of the density on a bond between two like atoms of a non-metal or metalloid to those atoms.", "The remaining notes are on the crystal's structure and ground state.", "In our tests on five chlorides and bromides, the gap in r²SCAN with a U was up to 1.5 eV too narrow. We have tested no fluoride, whose gap may be several eV too narrow.", "r²SCAN+U can choose the wrong magnetic order, or give one to a crystal that really has none."], "values": {"mean_charges_e": {"Ca": 1.68, "In": 0.9, "Cr": 1.59, "F": -0.84}, "mean_basin_volumes_Å3": {"Ca": 11.7, "In": 27.7, "Cr": 11.2, "F": 14.8}}, "structure": {"origin_choice": 2, "cell": {"a": 5.843, "b": 9.351, "c": 6.121}, "sites": [["Ca", "2a", 0.25, 0.25, 0.2471], ["In", "4e", 0.25, 0.0211, 0.7175], ["Cr", "2b", 0.25, 0.75, 0.2397], ["F", "4e", 0.25, 0.0153, 0.3362], ["F", "4f", 0.5007, 0.25, 0.5365], ["F", "4f", 0.5104, 0.25, 0.9848]], "relaxed_in": "r²SCAN+U (U = 1 eV on Cr)", "starting_structure": "a calculated one from the Alexandria database"}, "ground_state": {"method": "r²SCAN+U", "program": "our DFT code", "energy_above_hull_meV_per_atom": 123, "magnetic_order": "antiferromagnetic"}, "run_times": {"this_property": ["Our DFT code, r²SCAN+U single point with Bader charges (40 atoms, 60 k-points, spin-polarised): 64 s on 16 vCPUs (AMD EPYC)."]}}